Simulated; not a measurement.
{"formula": "La2Ti2O7", "space_group": "Cmc2_1", "property": "spin–orbit splittings at the band edges", "method": {"name": "r²SCAN with spin–orbit coupling", "program": "dft", "known_error": "In our tests on 11 semiconductors with no atom heavier than tellurium, r²SCAN's split-off energies were typically 5% under the measured ones (in Carrier and Wei, arXiv:cond-mat/0403409), while its gaps are usually too narrow, and its spin splittings have had only one test against measurement (Sakano et al., arXiv:1205.3005)."}, "notes": ["The bands, and so the gap, were made self-consistent with spin–orbit coupling, with no atom moved.", "Coordinates of k are in the reciprocal axes of the conventional cell.", "The remaining notes are on the crystal's structure and ground state.", "A real form can lie above another if it is made at high pressure or temperature. DFT can also misrank two forms, as r²SCAN puts rutile above anatase, and hcp Co above bcc.", "In a wide-gap oxide of Ti, V, Nb, Ta, Mo or W, the gap in r²SCAN is typically 0 to 15% below the measured edge of absorption, by our tests."], "caution": "The crystal's structure or ground state is in some doubt; see the notes after the results.", "values": {"r²SCAN_gap_without_the_coupling_eV": 3.3, "r²SCAN_gap_with_the_coupling_eV": 3.29, "valence_top_at": "near k = (0.5, 0, 0.34)", "conduction_bottom_at": "Γ", "valence_spin_splitting_meV": 3, "conduction_spin_splitting_meV": 0, "conduction_spin_splitting_coefficient_α_eV_Å": "under 0.05"}, "measured": ["Measured on La2Ti2O7 (monoclinic perovskite, P21): band gap 3.8 eV.", "Measured on La2Ti2O7 (P21): optical gap 4.0 eV."], "structure": {"cell": {"a": 3.907, "b": 25.595, "c": 5.585}, "sites": [["La", "4a", 0, 0.0524, 0], ["La", "4a", 0, 0.2021, 0.4172], ["Ti", "4a", 0, 0.337, 0.4585], ["Ti", "4a", 0, 0.4391, 0.9979], ["O", "4a", 0, 0.0497, 0.5286], ["O", "4a", 0, 0.1535, 1.0008], ["O", "4a", 0, 0.2805, 0.6737], ["O", "4a", 0, 0.2977, 0.1939], ["O", "4a", 0, 0.3829, 0.8103], ["O", "4a", 0, 0.4078, 0.3178], ["O", "4a", 0, 0.4889, 0.7387]], "relaxed_in": "r²SCAN", "starting_structure": "a measured one from the Crystallography Open Database"}, "ground_state": {"method": "r²SCAN", "program": "dft", "energy_above_hull_meV_per_atom": 6, "magnetic_order": "none"}, "notes_on_the_results": {"notes": ["Without the coupling, neither edge is a threefold level that lies clear of the other bands, so no split-off energy is given.", "Spins at the valence edge: the band's two branches lie 2.7 meV apart. The edge is a valley away from the k-points at which time reversal makes them meet, so it has no Rashba coefficient.", "Spins at the conduction edge: the band's two branches lie within 1 meV of each other. Near Γ they have no splitting that is linear in k, or one with a coefficient under 0.05 eV Å.", "The remaining notes are on the crystal's structure and ground state.", "The crystal lies 6 meV per atom above another structure of this formula, a measured one (COD 1001022) in space group P2_1."]}, "run_times": {"this_property": ["r²SCAN+SOC single point with band energies (22 atoms, 40 k-points, with a search for the band edges): 7.3 min on 16 vCPUs (AMD EPYC)."]}}